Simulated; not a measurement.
{"formula": "TiRhSb", "space_group": "F-43m", "property": "quasiparticle band gap", "method": {"name": "G₀W₀ from r²SCAN with the DFT code's correction for the incomplete basis, without phonons or spin–orbit coupling, but for the values that name the coupling", "program": "The DFT code, with the basis correction from", "known_error": "In our tests on 28 compounds of Ti, V or Cr, G₀W₀ from r²SCAN with the basis correction and the self-energy's diagonal alone missed 9 measured band gaps by 0.3 eV on average (by 6% in the median) and by 0.9 at worst, and was too wide in 7 and too narrow in 2. It lay from 0.27 eV below to 2.61 eV above the 19 measured optical gaps, which excitons can lower, and differed from them by 32% in the median. Spin–orbit coupling was included in 24 of those tests."}, "notes": ["For the gap with spin–orbit coupling, each band edge is moved as the coupling moves it in r²SCAN.", "Coordinates of k are in the reciprocal axes of the conventional cell."], "structure": {"cell": {"a": 6.105}, "sites": [["Ti", "4a", 0, 0, 0], ["Rh", "4c", 0.25, 0.25, 0.25], ["Sb", "4b", 0.5, 0.5, 0.5]], "relaxed_in": "r²SCAN", "starting_structure": "a calculated one from the Materials Cloud three-dimensional crystals database, as copied in the data set Massive Atomic Diversity"}, "values": {"band_gap_eV": 1.04, "gap_type": "indirect", "valence_top_at": "Γ", "conduction_bottom_at": "X", "least_direct_gap_eV": 1.9, "least_direct_gap_at": "near k = (0.25, 0.25, 0)", "numerical_error_eV": 0.25, "quasiparticle_weight_at_valence_top": 0.71, "quasiparticle_weight_at_conduction_bottom": 0.68, "gap_between_the_same_states_in_r²SCAN_eV": 0.94, "gap_between_the_same_states_with_bare_exchange_eV": null, "band_gap_with_spin_orbit_eV": 1.01, "least_direct_gap_with_spin_orbit_eV": 1.87}, "ground_state": {"method": "r²SCAN", "program": "dft", "energy_above_hull_meV_per_atom": 0, "band_gap_eV": 0.94, "band_gap_with_spin_orbit_eV": 0.9, "magnetic_order": "none"}, "notes_on_the_results": {"notes": ["On 343 k-points, with the screening and the empty bands cut off at 100 eV, G₀W₀'s gap is an unconverged 1.15 eV between the final edge states. Extrapolating the mesh, from 128 and 343 points, changes that by −0.01 eV. The DFT code's own correction for the incomplete basis, taken from two further runs on that finer mesh, one without it and one with it and with the program's own choice of bands and screening cutoff, changes it by −0.10 eV. An edge lies between the mesh's points, where the correction is interpolated. The numerical error is about ±0.25 eV, mostly from the basis. The basis's share of that error isn't measured for this crystal, but is taken as 40% of the correction, and at least 0.25 eV.", "An edge lies at a k-point that only the coarser mesh has, so the gap with bare exchange isn't given.", "The compact d levels of Rh and Ti converge very slowly with the basis in GW, so where they form a band edge, the gap rests on the DFT code's correction for that basis, and may be off by a few tenths of an eV. Its accuracy isn't established for Rh and Ti, where the error may be larger.", "As is usual, this G₀W₀ takes only the self-energy's diagonal, and linearises the quasiparticle equation. The weights Z are from the runs without the basis correction.", "The DFT code gives the quasiparticle levels and their correction for the basis, and our own scripts extrapolate them in k-points and interpolate them onto a denser mesh of k-points."]}, "run_times": {"this_property": ["G₀W₀@r²SCAN quasiparticle energies with their ground state, 2 runs (3 atoms, 151 bands, 100 eV screening cutoff): 13 s (128 k-points) and 28 s (7×7×7 k-mesh) on 4 vCPUs (AMD EPYC).", "r²SCAN single point with band energies (3 atoms, 7×7×7 k-mesh, bands at 25 k-points): 6 s on 4 vCPUs (AMD EPYC).", "G₀W₀@r²SCAN quasiparticle energies without the basis correction, with their ground state (3 atoms, 7×7×7 k-mesh, 151 bands, 100 eV screening cutoff): 2.2 min on 4 vCPUs (Intel Xeon).", "G₀W₀@r²SCAN quasiparticle energies with the basis correction, with their ground state (3 atoms, 7×7×7 k-mesh, 117 bands, 100 eV screening cutoff): 2.0 min on 4 vCPUs (Intel Xeon).", "r²SCAN+SOC single point with band energies (3 atoms, 7×7×7 k-mesh, with a search for the band edges over many further k-points): 10 s on 4 vCPUs (AMD EPYC).", "Together these used 21 vCPU-minutes."]}}